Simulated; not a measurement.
{"film": "amorphous In–Ga–Zn oxide (In:Ga:Zn = 1:1:4)", "defect": "an oxygen vacancy", "method": "Plane-wave PAW DFT in VASP 6.6.1, with the potentials In_d, Ga_d_GW, Zn, O and H, at 450 eV, in a periodic amorphous cell of about 72 metal atoms, made self-consistent at the one k-point (¼, ¼, ¼). Each run begins with a rough one in PBEsol, which in a charged cell gives a BRMIX warning, as it starts from neutral atoms. Every run is a single point at a structure that r²SCAN relaxed in our DFT code, in a cell that a learned potential had quenched. A defect's structure is a minimum from a search about one site. It needn't be the lowest there, nor its charge the stable one. The cell has one defect for about 100 O, and a uniform background cancels any charge. Its O are matched to the perfect film's by the least movement, which also names any vacant site, and a distance from the defect is from the nearest of that site and its H. r²SCAN and LAK are meta-GGAs, and HSE06 is a screened hybrid. A hyperfine coupling, as ESR or ENDOR sees it, is between the cell's one unpaired electron and a nucleus, with the atoms at rest, scalar relativity and no spin–orbit coupling. It has an isotropic (Fermi contact) part and a dipolar one, and its principal values include both. The core's polarisation is included for O, and left out for the metals. The nuclear g-factors are 5.586 for ¹H, −0.758 for ¹⁷O, 1.231 for ¹¹⁵In, 1.344 for ⁶⁹Ga and 0.350 for ⁶⁷Zn, from PySCF's table. An atom's spin is that within its own sphere, so the atoms' spins add up to less than one, and H's small sphere holds only about 37% of a neutral H atom's. The spread is the share of the atoms over which the spin lies, by the participation ratio of their spins' sizes. The pattern's standard deviation is that in field of all the ESR lines together, resolved splittings included, from the couplings of all the cell's In, Ga and H, taken as those isotopes, over all directions, at a g of 2 and in a much greater field. It isn't one line's width, and where one nucleus gives most of it, ESR may see separate lines. In, Ga and Zn count as bonded to O within 2.65, 2.35 and 2.5 Å, and to H within 2.45, 2.2 and 2.25, and H to O within 1.3.", "film's_making": "The film is modelled by 6 cubic, periodic and stoichiometric cells of 156 atoms, with no surface and no hydrogen of their own. A learned potential cooled each from a melt, at 10 K/ps from 1,900 to 700 K, at no pressure. 2 more of this film's cells were dropped for beginning to crystallise. r²SCAN relaxed the cells to zero pressure, though a cube keeps a shear stress of about 1 GPa, and aged them: it put a vacancy (neutral, and +2) or a proton at each O, or a hydride beside each metal atom, relaxed, undid that and relaxed again, and kept any form that was over 0.04 eV lower with no O–O or metal–metal bond. A wider search can still find lower ones. A sputtered or ALD film isn't made so, and its structure may differ.", "known_errors": "Such a form is almost never the stable one, and many sites have none. Of about 2,100, 99% lay over the mean of the two neighbouring charges in HSE06, and a neutral H atom by 1.7 to 3.2 eV. In eight small radicals in r²SCAN, each element's largest principal values were on average within 3% of those of PySCF with all electrons. In another, whose spin lies in a p orbital of O, r²SCAN's isotropic part there was 50% too large, and HSE06's 4%. At a Zn with spin in its d shell, the core's term that is left out can exceed the isotropic coupling. In six defects' cells in r²SCAN, four k-points moved the largest isotropic coupling by at most 3%, though in three the gap closed, so a larger cell, which wasn't tried, might not hold the electron so. LAK's and HSE06's values are at r²SCAN's structure, and would differ at their own. No second code has repeated a film.", "lab_check": "Against the largest principal values at ten nuclei, of interstitial Zn in ZnSe, H in CaF₂, muonium in MgO and the radicals ZnH, GaO and InO, HSE06's median miss was 5%, with eight within 30%, which passes our bars of 15% and three quarters. r²SCAN's was 5%, and LAK's 6%. But the only Ga and In among them, in GaO and InO, were 46 and 68% too small in HSE06, 30 and 44% in r²SCAN, and 10 and 12% in LAK. We found no measured coupling of a vacancy, or in a film.", "series": "Hyperfine couplings: oxygen vacancies in amorphous In–Ga–Zn oxide (In:Ga:Zn = 1:1:4)", "cell": {"name": "cell 5, site 107", "atoms_with_no_defect": "In12 Ga12 Zn48 O84", "side_Å": 12.55, "film's_density_g/cm³": 5.7}, "charge": "+1", "metals_about_the_vacant_site_in_the_perfect_film": "InGaZn2", "atoms_within_4_Å_of_the_defect_or_described_below,_by_their_numbers_in_this_cell,_xyz_in_Å": "the vacant site: 0.00 0.00 0.00; Ga 15: -0.30 1.75 0.01; Zn 28: 0.19 -0.30 1.95; In 3: -0.99 -1.58 -1.66; O 116: 0.91 -2.15 -1.00; Zn 68: 2.49 -0.63 -0.16; O 140: 2.06 -0.77 1.71; O 85: 0.02 2.32 -1.75; O 103: -2.13 1.99 -0.05; O 122: -0.59 -2.18 1.96; O 146: 2.63 1.17 -0.85; O 95: -2.74 -0.67 -1.07; O 107: 0.45 2.90 1.27; Ga 13: -3.19 0.53 0.20; O 87: -2.75 -0.14 1.82; O 99: -0.59 -0.49 -3.32; O 111: -0.59 0.81 3.28; In 9: 0.41 -3.43 0.63; Zn 62: -2.64 -2.00 2.00; In 10: 0.47 0.72 5.09", "electrons": "one more than O²⁻, OH⁻, H⁻ and H₂ need", "spin's_spread": {"r²SCAN": 0.054, "LAK": 0.054, "HSE06": 0.045}, "atom_with_the_most_spin_in_its_sphere": {"r²SCAN": "Ga 15", "LAK": "Ga 15", "HSE06": "Ga 15"}, "nuclei,_which_are_any_H_and_the_atoms_with_the_most_spin_or_contact_density": [{"nucleus": "⁶⁹Ga of atom 15", "neighbours": "O at 1.85, 1.86 and 1.88 Å; nearest metal Zn at 2.87 Å", "from_the_defect_Å": 1.78, "in_the_perfect_film": "O at 1.84, 1.84, 1.86 and 1.87 Å; nearest metal Zn at 2.97 Å", "moved_from_there_Å": 0.15, "spin_in_s,_p_and_d": {"r²SCAN": "0.077 0.093 0.008", "LAK": "0.080 0.093 0.007", "HSE06": "0.082 0.099 0.010"}, "isotropic_coupling_MHz": {"r²SCAN": 1461, "LAK": 1539, "HSE06": 1538}, "principal_values_MHz": {"r²SCAN": [1398, 1400, 1586], "LAK": [1470, 1472, 1673], "HSE06": [1470, 1472, 1671]}}, {"nucleus": "¹⁷O of atom 107", "neighbours_(and_how_many_O_each_metal_has)": "Ga at 1.86 Å (3 O), Zn at 1.95 Å (4 O), Zn at 1.95 Å (4 O)", "from_the_defect_Å": 3.2, "in_the_perfect_film": "Ga at 1.86 Å (4 O), Zn at 1.95 Å (4 O), Zn at 1.95 Å (4 O)", "moved_from_there_Å": 0.11, "spin_in_s,_p_and_d": {"r²SCAN": "0.005 0.060 0.000", "LAK": "0.005 0.063 0.000", "HSE06": "0.005 0.059 0.000"}, "isotropic_coupling_MHz": {"r²SCAN": -43.7, "LAK": -46.5, "HSE06": -44.5}, "principal_values_MHz": {"r²SCAN": [-31.3, -31.7, -68.1], "LAK": [-34.6, -34.9, -69.9], "HSE06": [-32.3, -32.5, -68.6]}}, {"nucleus": "⁶⁷Zn of atom 28", "neighbours": "O at 1.90, 1.94 and 2.04 Å; nearest metal Ga at 2.87 Å", "from_the_defect_Å": 1.99, "in_the_perfect_film": "O at 1.91, 1.99, 1.99 and 2.05 Å; nearest metal Zn at 2.93 Å", "moved_from_there_Å": 0.11, "spin_in_s,_p_and_d": {"r²SCAN": "0.014 0.030 0.017", "LAK": "0.013 0.030 0.018", "HSE06": "0.017 0.032 0.014"}, "isotropic_coupling_MHz": {"r²SCAN": 62.5, "LAK": 54.8, "HSE06": 71.3}, "principal_values_MHz": {"r²SCAN": [53.5, 57.6, 76.4], "LAK": [45.2, 49.2, 69.9], "HSE06": [62.4, 65.8, 85.5]}}, {"nucleus": "¹⁷O of atom 103", "neighbours_(and_how_many_O_each_metal_has)": "Ga at 1.83 Å (4 O), Ga at 1.85 Å (3 O), Zn at 1.97 Å (4 O)", "from_the_defect_Å": 2.92, "in_the_perfect_film": "Ga at 1.83 Å (4 O), Ga at 1.84 Å (4 O), Zn at 1.95 Å (4 O)", "moved_from_there_Å": 0.08, "spin_in_s,_p_and_d": {"r²SCAN": "0.003 0.057 0.000", "LAK": "0.003 0.059 0.000", "HSE06": "0.003 0.056 0.000"}, "isotropic_coupling_MHz": {"r²SCAN": -26.4, "LAK": -29.1, "HSE06": -26.6}, "principal_values_MHz": {"r²SCAN": [-14.7, -14.9, -49.6], "LAK": [-17.7, -17.9, -51.6], "HSE06": [-14.8, -15.2, -49.7]}}, {"nucleus": "¹¹⁵In of atom 3", "neighbours": "O at 2.03, 2.06, 2.10 and 2.13 Å; nearest metal Zn at 3.08 Å", "from_the_defect_Å": 2.5, "in_the_perfect_film": "O at 2.05, 2.09, 2.14, 2.18 and 2.26 Å; nearest metal Zn at 3.07 Å", "moved_from_there_Å": 0.33, "spin_in_s,_p_and_d": {"r²SCAN": "0.002 0.002 0.002", "LAK": "0.001 0.001 0.002", "HSE06": "0.002 0.002 0.002"}, "isotropic_coupling_MHz": {"r²SCAN": 71.3, "LAK": 34.9, "HSE06": 57.7}, "principal_values_MHz": {"r²SCAN": [67.2, 67.7, 78.9], "LAK": [31.3, 31.6, 41.8], "HSE06": [53.1, 53.7, 66.3]}}, {"nucleus": "¹¹⁵In of atom 10", "neighbours": "O at 2.10, 2.11, 2.12, 2.16 and 2.20 Å; nearest metal Zn at 3.03 Å", "from_the_defect_Å": 5.16, "in_the_perfect_film": "O at 2.09, 2.11, 2.11, 2.16 and 2.21 Å; nearest metal Zn at 3.02 Å", "moved_from_there_Å": 0.03, "spin_in_s,_p_and_d": {"r²SCAN": "0.001 0.001 0.001", "LAK": "0.001 0.001 0.001", "HSE06": "0.001 0.001 0.000"}, "isotropic_coupling_MHz": {"r²SCAN": 37.2, "LAK": 31.4, "HSE06": 32.7}, "principal_values_MHz": {"r²SCAN": [36.0, 36.2, 39.4], "LAK": [30.1, 30.3, 33.8], "HSE06": [31.5, 31.7, 34.9]}}], "ESR_pattern's_standard_deviation_mT": {"whole": {"r²SCAN": 59.1, "LAK": 61.8, "HSE06": 61.9}, "without_the_nucleus_that_adds_most": {"r²SCAN": 8.5, "LAK": 5.1, "HSE06": 7.0}}, "run_times": ["r²SCAN single point with spin, and hyperfine couplings, in VASP (155 atoms): 2,381 s on 16 vCPUs (AMD EPYC).", "LAK single point with spin, and hyperfine couplings, in VASP (155 atoms): 1,361 s on 16 vCPUs (Intel Xeon).", "HSE06 single point with spin, and hyperfine couplings, in VASP (155 atoms): 3,440 s on 32 vCPUs (Intel Xeon)."]}